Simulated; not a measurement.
{"material": "amorphous Al₆₃Ta₃₇ oxide", "family": "optical oxide films and glasses", "design": {"base": "Al", "second": "Ta", "second_percent": 37, "third": null, "third_percent": 0, "fourth": null, "fourth_percent": 0}, "nominal_atomic_percent": {"Al": 21.95, "O": 65.16, "Ta": 12.89}, "method": "One cell of this glass, which learned potentials quenched from the melt and DFT then relaxed. One cell's values scatter about the glass's. Springs kept the hot anions from pairing. So fast a quench leaves more disorder than a real glass has, and the composition may really crystallise or unmix. VASP then calculated the cells in r²SCAN+rVV10 at one k-point, without spin. A cell counts as relaxed if no force is over 0.15 eV/Å. A learned potential proposes how the ions follow a strain or a field, and directions in which it slides are pinned. That can leave one cell's modulus a fifth too high. The moduli are Voigt's averages, an upper bound. Neighbours are counted within 1.32 times the cation's usual distance to its three nearest anions, and their means are over the cations. The mean bond length averages each kind of bond's median. The formation energy is from the elements' crystals and molecules, whose runs had their own cutoff and k-meshes, with no correction. The electrons' responses are plain r²SCAN's. The spectrum is of independent electrons on a finer mesh, with the empty bands raised by HSE06's shift. Tauc's line is fitted where α is 30,000 to 200,000 per cm, and no gap is given where it ends well below the cells' lowest transitions. The index is at 633 nm, from ε∞ in a finite field, with that spectrum's dispersion.", "check_against_measurements": {"summary": "Against measurements on dense films and bulk glasses of oxides and oxynitrides, this method's mean error, and its root-mean-square error in a change, were: density 1% low and 5% (45 cases); Young's modulus 18% low and 21% (29 cases); index 1% high and 3% (34 cases); dielectric constant κ 3% low and 37% (76 cases); Tauc gap 13% low and 23% (31 cases, and 1 with no value). Over amorphous materials of all sorts, they were 1% high and 2% for 50 bond lengths, and 1% high and 13% for 53 coordination numbers. No formation energy or thermal conductivity was compared.", "properties": {"density": {"bar": "met", "least_change_taken_as_resolved": "12%"}, "Young's modulus": {"bar": "missed, with an error in a change of 21% (23% among films), against a bar of 11% and 64% for predicting no change", "least_change_taken_as_resolved": "26%"}, "refractive index": {"bar": "missed, with an error in a change of 4.1% among films, against a bar of 3.5% and 19% for predicting no change", "least_change_taken_as_resolved": "7%"}, "dielectric constant κ": {"bar": "missed, with an error in a change of 37% (45% among films), against a bar of 15% and 90% for predicting no change", "least_change_taken_as_resolved": "57%"}, "Tauc gap": {"bar": "missed, with an error in a change of 23%, against a bar of 9% and 39% for predicting no change", "least_change_taken_as_resolved": "26%"}, "mean bond length": {"bar": "missed, with an error in a change of 2.7% among films, against a bar of 2% and 22% for predicting no change", "least_change_taken_as_resolved": "4%"}, "mean coordination number": {"bar": "missed, with an error in a change of 13% (15% among films), against a bar of 10% and 69% for predicting no change", "least_change_taken_as_resolved": "17%"}}}, "atoms_in_the_cell": {"Al": 23, "O": 67, "Ta": 13}, "density_g_per_cm3": 5.45, "youngs_modulus_gpa": 139.863, "mean_coordination": 5.0, "mean_bond_length_angstrom": 1.875, "formation_energy_ev_per_atom": -3.129, "static_dielectric_constant": 11.282, "refractive_index": 1.865, "tauc_gap_ev": 5.172, "bulk_modulus_gpa": 120.677, "shear_modulus_gpa": 53.512, "electronic_dielectric_constant": 3.381, "hse06_gap_between_levels_at_gamma_ev": 4.59, "failures": [], "structure_from_the_learned_potential": {"cubic_cell_side_angstrom": 10.734, "positions_angstrom": {"Al": [[7.775, 1.862, 10.201], [10.696, 9.633, 8.337], [4.806, 2.208, 0.852], [6.458, 6.046, 0.88], [3.843, 5.284, 10.04], [5.323, 4.459, 6.588], [1.368, 9.004, 3.661], [1.838, 1.272, 7.109], [6.736, 4.792, 9.166], [9.973, 0.759, 6.441], [5.13, 10.152, 9.925], [4.315, 2.492, 8.886], [8.166, 9.616, 5.625], [7.426, 3.432, 1.998], [7.674, 8.833, 0.84], [7.978, 9.752, 8.802], [5.478, 4.253, 3.599], [9.272, 10.442, 3.107], [10.031, 7.481, 2.467], [7.105, 7.057, 7.168], [9.582, 5.439, 7.529], [7.011, 1.97, 7.583], [9.98, 0.065, 0.436]], "O": [[9.405, 0.063, 4.882], [6.717, 2.219, 0.916], [3.892, 9.351, 0.163], [4.523, 9.649, 8.35], [2.339, 10.456, 3.293], [1.273, 2.352, 0.128], [10.653, 4.327, 0.011], [2.223, 8.263, 2.198], [6.6, 7.632, 1.658], [10.529, 3.98, 8.054], [2.845, 2.458, 5.019], [6.753, 9.62, 10.338], [5.596, 6.251, 6.667], [9.469, 1.726, 10.669], [4.467, 4.568, 5.075], [7.087, 3.289, 3.77], [9.577, 9.744, 9.708], [2.221, 4.93, 9.319], [0.539, 6.878, 3.699], [2.962, 0.111, 6.609], [3.712, 0.871, 1.585], [7.799, 9.413, 3.723], [6.183, 4.715, 1.956], [7.884, 5.344, 10.703], [5.196, 1.502, 7.486], [6.67, 3.342, 6.355], [4.894, 1.165, 10.036], [1.481, 8.627, 5.33], [10.225, 1.021, 2.188], [9.043, 7.677, 0.823], [6.104, 5.962, 4.121], [1.072, 4.419, 2.592], [3.23, 5.762, 0.987], [6.746, 10.464, 6.261], [7.555, 0.738, 8.802], [3.035, 6.38, 3.883], [4.939, 4.138, 8.253], [4.387, 8.571, 6.224], [9.105, 3.665, 1.833], [0.41, 0.535, 7.866], [10.017, 6.451, 9.047], [5.199, 8.191, 3.974], [10.483, 6.748, 6.658], [0.386, 6.627, 1.245], [4.685, 0.496, 4.599], [7.249, 3.113, 9.054], [1.021, 10.292, 0.428], [5.581, 5.746, 10.151], [9.913, 2.935, 4.199], [3.646, 6.994, 9.143], [2.514, 2.404, 8.3], [1.594, 2.173, 2.889], [7.779, 5.603, 7.959], [7.29, 8.287, 8.282], [10.481, 9.134, 2.959], [1.267, 4.782, 5.366], [7.67, 7.821, 5.639], [4.129, 3.447, 10.495], [8.635, 6.683, 3.174], [9.248, 9.819, 7.165], [4.573, 2.844, 2.738], [2.871, 6.709, 6.539], [8.576, 10.205, 1.436], [8.637, 1.949, 6.621], [8.968, 4.875, 5.876], [1.465, 8.723, 8.312], [0.639, 1.846, 5.899]], "Ta": [[2.598, 9.956, 1.297], [3.212, 8.194, 7.909], [9.69, 5.993, 10.726], [4.488, 6.854, 5.079], [1.119, 3.528, 9.296], [8.36, 3.319, 5.255], [0.022, 2.749, 1.527], [1.164, 6.746, 5.545], [1.981, 6.084, 2.265], [3.433, 1.422, 3.539], [4.839, 10.558, 6.43], [7.104, 7.603, 3.712], [1.083, 3.161, 4.503]]}}, "structure_relaxed_by_dft": {"cubic_cell_side_angstrom": 10.721, "positions_angstrom": {"Al": [[7.764, 1.865, 10.179], [10.68, 9.615, 8.341], [4.802, 2.206, 0.853], [6.441, 6.047, 0.872], [3.832, 5.275, 10.024], [5.308, 4.444, 6.579], [1.368, 8.993, 3.662], [1.843, 1.26, 7.101], [6.715, 4.789, 9.149], [9.967, 0.76, 6.442], [5.121, 10.141, 9.914], [4.307, 2.489, 8.884], [8.162, 9.603, 5.615], [7.426, 3.444, 1.988], [7.671, 8.831, 0.83], [7.962, 9.745, 8.784], [5.481, 4.246, 3.599], [9.269, 10.438, 3.105], [10.02, 7.472, 2.456], [7.085, 7.051, 7.153], [9.561, 5.433, 7.521], [7.006, 1.969, 7.567], [9.969, 0.078, 0.44]], "O": [[9.403, 0.071, 4.877], [6.714, 2.228, 0.91], [3.891, 9.33, 0.158], [4.525, 9.645, 8.336], [2.356, 10.434, 3.286], [1.284, 2.34, 0.14], [10.655, 4.313, 0.007], [2.218, 8.239, 2.202], [6.597, 7.632, 1.652], [10.506, 3.975, 8.038], [2.852, 2.448, 5.026], [6.74, 9.612, 10.324], [5.578, 6.234, 6.668], [9.461, 1.731, 10.635], [4.456, 4.565, 5.064], [7.084, 3.278, 3.753], [9.549, 9.737, 9.702], [2.221, 4.906, 9.285], [0.536, 6.876, 3.699], [2.958, 0.091, 6.593], [3.707, 0.874, 1.58], [7.795, 9.402, 3.726], [6.177, 4.726, 1.96], [7.859, 5.332, 10.686], [5.189, 1.509, 7.479], [6.66, 3.336, 6.339], [4.886, 1.163, 10.028], [1.477, 8.628, 5.336], [10.222, 1.022, 2.179], [9.035, 7.674, 0.818], [6.119, 5.948, 4.143], [1.077, 4.403, 2.61], [3.222, 5.757, 0.976], [6.753, 10.47, 6.25], [7.54, 0.739, 8.787], [3.02, 6.367, 3.892], [4.933, 4.13, 8.246], [4.401, 8.555, 6.218], [9.103, 3.694, 1.822], [0.415, 0.529, 7.868], [9.996, 6.435, 9.044], [5.185, 8.165, 3.941], [10.431, 6.766, 6.656], [0.382, 6.611, 1.248], [4.701, 0.492, 4.59], [7.237, 3.115, 9.039], [1.013, 10.281, 0.416], [5.565, 5.747, 10.134], [9.911, 2.919, 4.183], [3.637, 6.977, 9.126], [2.526, 2.375, 8.3], [1.606, 2.167, 2.892], [7.761, 5.601, 7.944], [7.263, 8.288, 8.26], [10.469, 9.124, 2.956], [1.253, 4.789, 5.372], [7.652, 7.816, 5.634], [4.123, 3.447, 10.488], [8.628, 6.663, 3.16], [9.239, 9.806, 7.158], [4.577, 2.84, 2.732], [2.861, 6.707, 6.532], [8.565, 10.199, 1.44], [8.632, 1.948, 6.623], [8.957, 4.869, 5.863], [1.454, 8.701, 8.317], [0.64, 1.847, 5.907]], "Ta": [[2.592, 9.939, 1.29], [3.208, 8.191, 7.901], [9.669, 5.972, 0.002], [4.474, 6.844, 5.082], [1.113, 3.505, 9.277], [8.356, 3.306, 5.243], [0.043, 2.761, 1.539], [1.14, 6.744, 5.552], [1.983, 6.088, 2.266], [3.441, 1.415, 3.531], [4.845, 10.555, 6.426], [7.096, 7.591, 3.7], [1.096, 3.161, 4.507]]}}, "run_times": ["melt and quench on the learned potential PET-MAD-S 1.6 (with VASP's single points, to correct its pressure), 6 runs (98 to 103 atoms): 6,214 to 7,373 s each on 4 vCPUs (AMD EPYC).", "r²SCAN+rVV10 relaxation in VASP, 6 runs (98 to 103 atoms): 362 to 967 s each on 16 vCPUs (AMD EPYC, Intel Xeon).", "r²SCAN response to a field in VASP, 4 runs (98 to 103 atoms): 915 to 1,915 s each on 16 vCPUs (AMD EPYC, Intel Xeon).", "r²SCAN+rVV10 force constants in VASP, 4 runs (98 to 103 atoms): 480 to 838 s each on 16 vCPUs (AMD EPYC).", "r²SCAN+rVV10 elastic constants in VASP, 6 runs (98 to 103 atoms): 790 to 1,431 s each on 16 vCPUs (AMD EPYC, Intel Xeon).", "HSE06 levels in VASP, 4 runs (98 to 103 atoms): 125 to 247 s each on 16 vCPUs (AMD EPYC).", "r²SCAN optical spectrum in VASP, 4 runs (98 to 103 atoms): 457 to 801 s each on 16 vCPUs (AMD EPYC, Intel Xeon)."]}